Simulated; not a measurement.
{"formula": "GdGaGe2O7", "space_group": "P2_1/c", "property": "refractive index and optical absorption", "method": {"name": "r²SCAN by independent particles, moved to HSE06's gap, without excitons, local fields, phonons or spin–orbit coupling", "program": "dft", "known_error": "We have no test on magnets, and in our tests on 54 other crystals with direct gaps over 1.2 eV, it missed the refractive index measured below the gap by 3% on average."}, "notes": ["In a magnet one shift for all transitions is crude, and those within an ion's own shell, which colour many such crystals, are missing. r²SCAN misplaces the f levels of Gd, so the transitions from or to them are unreliable.", "The remaining notes are on the crystal's structure and ground state.", "The gap in r²SCAN is typically 20 to 30% too narrow, by our tests.", "r²SCAN can choose the wrong magnetic order, or give one to a crystal that really has none."], "caution": "The crystal's structure or ground state is in some doubt; see the notes after the results.", "values": {"refractive_index_at_long_wavelengths": 1.84, "electronic_permittivity": 3.4, "refractive_index_at_589_nm": 1.87, "refractive_index_at_589_nm_by_polarisation": {"at 40° from a": 1.84, "at 12° from c": 1.86, "along b": 1.9}, "birefringence_at_long_wavelengths": 0.056, "birefringence_at_589_nm": 0.058, "abbe_number": 48, "onset_of_direct_absorption_at_1_per_μm_eV": 5.27, "onset_above_band_gap_eV": 0.3, "onset_of_direct_absorption_at_10_per_μm_eV": 6.11, "direct_absorption_at_589_nm_per_μm": 0, "efficiency_of_an_ideal_solar_cell_0.5_μm_thick_by_direct_absorption_percent": 0.0}, "structure": {"cell": {"a": 7.182, "b": 6.57, "c": 12.785, "beta": 117.65}, "sites": [["Gd", "4e", 0.2397, 0.1454, 0.4739], ["Ga", "4e", 0.2112, 0.1004, 0.7309], ["Ge", "4e", 0.2162, 0.6576, 0.4579], ["Ge", "4e", 0.2997, 0.5888, 0.7223], ["O", "4e", 0.011, 0.6616, 0.9231], ["O", "4e", 0.1509, 0.6881, 0.1868], ["O", "4e", 0.2103, 0.0526, 0.8736], ["O", "4e", 0.2172, 0.1109, 0.2805], ["O", "4e", 0.2557, 0.5008, 0.5793], ["O", "4e", 0.4115, 0.6726, 0.9801], ["O", "4e", 0.4286, 0.1225, 0.6903]], "relaxed_in": "r²SCAN", "starting_structure": "a calculated one from the Materials Project"}, "ground_state": {"method": "r²SCAN", "program": "dft", "energy_above_hull_meV_per_atom": 2, "magnetic_order": "ferromagnetic", "kind_of_order_is_decided_in_this_method": false}, "notes_on_the_results": {"notes": ["Every transition is moved up by 1.19 eV, which makes the least direct gap 5.10 eV, as in HSE06. The band gap in HSE06 is 4.97 eV, and without phonons nothing is absorbed between the two.", "The transition across r²SCAN's least direct gap, at Γ, is allowed: its Kane energy 2|p|²/m is 1.46 eV, as a mean over polarisations. That is summed over the 3 transitions within about 0.03 eV of the lowest.", "Some polarisation reaches 1 per μm at 5.17 eV, and at 5.47 eV all of them do, a spread of 0.30 eV. The first polarisation lies at 59° from c and the last along b, 90° apart.", "Up to 12 eV, the mean ε₂, smoothed by 0.1 eV, has a peak of 4.1 at 9.8 eV.", "The onsets share the error of HSE06's gap. In our tests on crystals other than halides to which it gave 4 to 6 eV, HSE06 missed 14 measured band gaps by 0.4 eV on average, nearly always too narrow, and 28 edges of absorption by as much, either way.", "The remaining notes are on the crystal's structure and ground state.", "The magnetic order is undecided, since the lowest states are too close to rank with confidence."]}, "run_times": {"this_property": ["HSE06 single point with band energies (44 atoms, 12 k-points, bands at 7 k-points, spin-polarised): 1.9 min on 32 vCPUs (Intel Xeon).", "r²SCAN single point with independent-particle optics (44 atoms, 90 k-points, 45-point k-mesh for the optics, 384 bands, k·p interpolation between the k-points, spin-polarised): 2.5 min on 16 vCPUs (AMD EPYC).", "r²SCAN single point with independent-particle optics (44 atoms, 90 k-points, 1 k-point for the optics, 120 empty bands, spin-polarised): 2.8 min on 16 vCPUs (AMD EPYC).", "Together these used 2.4 vCPU-hours."]}}